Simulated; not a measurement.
{"formula": "LaAlO3", "space_group": "Cmcm", "property": "point defect", "of": {"defect": "Mg on La's site", "site": ["La", "8e", 0.3292, 0, 0]}, "method": {"name": "r²SCAN supercell at one k-point, searched from several starting structures in PBEsol, corrected for its size, and set against HSE06's band edges", "program": "VASP 6.6.1, with our DFT code for the band edges and the permittivity, and pydefect 0.10.1 for the correction", "known_error": "Twenty-four acceptors' levels were 0.26 eV from measured ones on average, and mostly too deep, and localised holes were up to 0.8 eV too deep; formation energies were 0.5 eV off for Schottky and Frenkel pairs, nearly all in halides, and a like calculation of neutral oxygen vacancies was 0.8 eV off."}, "notes": ["The remaining notes are on the crystal's structure and ground state.", "The gap in r²SCAN is typically 20 to 30% too narrow, by our tests."], "caution": "Some of these results are doubtful; see the notes after them.", "structure": {"cell": {"a": 12.304, "b": 7.095, "c": 10.177}, "sites": [["La", "4a", 0, 0, 0], ["La", "8e", 0.3292, 0, 0], ["Al", "4c", 0, 0.406, 0.25], ["Al", "8g", 0.1289, 0.7944, 0.25], ["O", "4c", 0, 0.9042, 0.25], ["O", "8f", 0, 0.3118, 0.0911], ["O", "8g", 0.1191, 0.5458, 0.25], ["O", "16h", 0.1773, 0.1565, 0.5936]], "relaxed_in": "r²SCAN", "starting_structure": "a calculated one from the Alexandria database"}, "values": {"host_band_gap_eV": 6.08, "stable_charges": null, "transition_levels": [{"charges": "+2/+1", "above_valence_band_eV": null, "below_conduction_band_eV": null}, {"charges": "+1/0", "above_valence_band_eV": null, "below_conduction_band_eV": null}, {"charges": "0/-1", "above_valence_band_eV": 1.52, "below_conduction_band_eV": 4.56, "kind": "hole localised at the defect"}], "formation_energy_with_fermi_level_at_valence_band_top_eV": {"+2": 2.85, "+1": null, "0": 3.29, "-1": 4.82}, "formation_energy_with_fermi_level_in_mid_gap_eV": 1.77, "growth_for_these_energies": {"favours_the_defect": "most", "chemical_potentials_from_elements_at_0_K_eV": {"Mg": -4.85, "La": -7.77}, "in_equilibrium_with": ["O₂ gas at 1000 K and 1 bar", "solid MgO from the Materials Project", "solid MgAl₂O₄ from the Materials Project"]}, "unpaired_electrons": {"+2": 1, "+1": 0, "0": 1, "-1": 0}, "capture_of_a_carrier": {"charge_before": 0, "captures": "electron", "zero_phonon_line_eV": 4.56, "relaxation_energy_eV": 1.33, "mean_phonon_energy_meV": 54, "huang_rhys_factor": 24.5, "classical_barrier_to_nonradiative_capture_eV": 1.97, "emission_peak_if_radiative_eV": 3.23, "emission_width_at_300_K_eV": 0.71}}, "ground_state": {"method": "r²SCAN", "program": "our DFT code", "energy_above_hull_meV_per_atom": 50, "magnetic_order": "none"}, "notes_on_the_results": {"notes": ["Charges from +3 to −1 were calculated, in a supercell of 90 atoms whose images lie 10.2 Å apart. There, at one mean-value k-point, away from Γ, VASP relaxed 19 defect structures with PBEsol, and then, with r²SCAN, the best at each charge that the defect held. A relaxation stops, often at its first step in the second functional, once it is predicted to gain under 4 meV more in the first or 8 meV in the second, and that gain is counted. One that runs out of steps may have up to 50 meV left. The size correction (after Kumagai and Oba) uses a static permittivity of 10.8 to 15.0 by axis. Of two sites it is on the one that is lowest at a charge of −1, by 0.10 eV in PBEsol. Its other charges were started only there, and on another site its levels may differ.", "Aligned by the mean electrostatic potential, HSE06's valence-band top lies 0.75 eV below r²SCAN's, and its conduction-band bottom 0.31 eV above r²SCAN's, whose gap is 5.02 eV with the supercell's settings. Unless it is said below, a deep level stays put while those edges move, so its depth changes by that edge's shift.", "The charges' crossing (+2/−1) lies 0.66 eV above the valence-band top. At the level (0/−1) the hole is localised on a single O (one with 1 Al and 2 La neighbours). Its energy is taken from the orbital that it empties, in the distorted cell with that orbital filled, since r²SCAN would spread it out, and moves with the valence-band top from r²SCAN to HSE06.", "At a charge of −1, it has 4 O at 1.96 to 2.31 Å, where La had 8 O at 2.37 to 2.66 Å (of which 4 O are now 3.29 to 3.49 Å away), and lies 0.8 Å off the site. At a charge of +2, with one unpaired electron and 84% of the atoms' spin on two O, it has 6 O at 2.04 to 2.70 Å, where La had 8 O at 2.37 to 2.66 Å (of which 2 O are now 2.59 to 2.92 Å away), and lies 0.6 Å off the site, and one O atom has moved 1.7 Å off its site, and two O have formed a bond of 1.36 Å. At a charge of 0 the defect has the localised hole. 83% of its orbital is on one O. The O's bond to Al, of 1.72 Å, lengthens by 0.05 Å, and its 2 bonds to La, of 2.27 to 2.49 Å, lengthen by between 0.22 and 0.29 Å.", "At a charge of 0 the defect can capture an electron from the conduction-band bottom, which frees 4.56 eV. The atoms then move, by 3.6 amu^½ Å in mass-weighted distance, and give 1.33 eV to phonons, so the emission peaks at 3.23 eV. Of that relaxation, 0.38 eV is the correction for the cell's size, mostly for the ions' polarisation beyond it. The motion and its forces are only those within the cell. By the forces that set off that motion, the phonons' mean energy is 54 meV, and so the Huang–Rhys factor is 25. That makes the band 0.63 eV wide at half its height in the cold, and 0.71 eV at 300 K. The two states' parabolas cross 2.0 eV up, which is the classical barrier to capture without light. Any error in HSE06's gap passes into these energies. Stiff modes rule the phonons' mean energy, so the Huang–Rhys factor is a lower bound. In our tests in GaN, this method's emission peaks were 0.15 to 0.9 eV too low.", "Much of the conduction-band bottom lies on La, whose 4f levels r²SCAN misplaces, so the defect's levels are less sure than usual.", "The closed shell at a charge of +1 came out unstable beside a stable open one, from whose structure it wasn't started. So a lower form or spin of it may have been missed, and its energy and levels aren't settled. By this method a hole also traps itself in the perfect crystal, by 0.72 eV, so no more than the rest of its depth binds it to the defect.", "These numbers aren't settled, and are only for information. The charges that came out stable are +2, 0 and −1. With the Fermi level at the valence-band top, the formation energy came out at 3.79 eV at a charge of +1. Counted from the valence-band top, the runs put the level (+2/0) at 0.22 eV.", "O₂ is taken as no richer than at 1000 K and 1 bar, and all else is at 0 K. With the Fermi level less than 1.27 eV below the conduction-band bottom its energy is below zero, so it would form until it had pushed the Fermi level back.", "Its structure at a charge of +1 isn't described here, and may differ by bonds that are broken or made. Only the nearest neighbours are listed, so longer bonds may be left out. HSE06 often makes so wide a gap too narrow, by a few tenths of an eV or, in the widest, by over 2 eV, so levels may lie further from one edge or both than is given, and one just inside the true gap may be missed. The edges' error also passes into the formation energies of charged states, and of those with a shallow or localised carrier.", "The remaining notes are on the crystal's structure and ground state.", "The crystal lies 50 meV per atom above another structure of this formula, a measured one (COD 1521190) in space group R-3c."]}, "run_times": {"this_property": ["Our DFT code, r²SCAN single point (30 atoms, 24 k-points): 14 s on 4 vCPUs (AMD EPYC).", "Our DFT code, HSE06 single point with band energies (30 atoms, 18 k-points, bands at 1 k-point): 3.4 min on 16 vCPUs (AMD EPYC).", "Our DFT code, r²SCAN single point with band energies (30 atoms, 48 k-points, bands at 4 k-points): 19 s on 4 vCPUs (AMD EPYC).", "Our DFT code, r²SCAN DFPT Γ-point phonons, permittivity and Born charges with their ground state (30 atoms, 24 k-points, further k-points of its own for the field's response): 66 s on 16 vCPUs (AMD EPYC).", "pydefect, finite-size charge corrections, 31 runs: 2 to 5 s each on 4 vCPUs, summing to 88 s.", "Its runs, timed or not, include those on the perfect crystal, and any on an element, but not those behind its hull of competing phases."]}}